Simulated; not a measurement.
{"formula": "LaPd2Ga", "space_group": "R-3m", "property": "relaxed structure and formation energy", "method": {"name": "r²SCAN", "program": "dft", "known_error": "On alloys and other crystals with few anions or none in our tests, it missed measured formation enthalpies by 0.05 eV per atom and volumes by 1.5% on average. Its competing phases and elements may have used any of our builds. Put on one zero, their energies agreed within 0.13 meV per atom in nine of ten, but about one magnetic run in fifty ended in another state."}, "notes": ["A learned potential took the relaxation's first steps, and DFT finished it. No distortion of lower symmetry was looked for, except any that an order of spins or orbitals brings, so the crystal may be unstable against one.", "The hull is built from a list of measured and predicted phases of these elements, in the same method. Most of those were relaxed by a learned potential and then loosely by DFT, which in a few left the potential's cell as it was.", "In our tests the cohesive energies of 22 transition metals missed by 0.4 eV per atom on average, and a compound carries its elements' errors in proportion.", "The states at the Fermi level are averaged over about 0.1 eV.", "The formation energy is relative to double hcp La, fcc Pd (ferromagnetic in r²SCAN, unlike the real metal; the moments lower that metal by about 10 meV per Pd atom) and α-Ga."], "values": {"formation_energy_eV_per_atom": -0.864, "energy_above_hull_meV_per_atom": 34, "cohesive_energy_eV_per_atom": 4.61, "band_gap_eV": 0.0, "states_at_fermi_level_per_eV_per_atom": 0.54, "unenhanced_sommerfeld_coefficient_mJ_per_K2_per_mol_of_atoms": 1.27, "density_g_per_cm3": 8.44, "volume_Å3_per_atom": 20.73, "magnetic_order": "none", "dimensions_of_bonding": 3, "is_polar": false, "nearest_neighbours_Å": {"Pd–Ga": 2.62, "La–Pd": 3.08}, "neighbours": {"La": "8 Pd (2 at 3.08 and 6 at 3.15 Å) and 6 Ga at 3.54 Å", "Pd": "3 Ga at 2.62 Å, 3 Pd at 2.83 Å and 4 La (1 at 3.08 and 3 at 3.15 Å)", "Ga": "6 Pd at 2.62 Å and 6 La at 3.54 Å [distorted icosahedron]"}, "lowest_mixture_of_other_formulas": [{"formula": "La3Pd4Ga4", "space_group": "Immm", "share_of_atoms": 0.55, "formation_energy_eV_per_atom": -0.882, "structure_is_by_analogy": true}, {"formula": "La2Pd6Ga", "space_group": "R-3m", "share_of_atoms": 0.45, "formation_energy_eV_per_atom": -0.867, "structure_is_by_analogy": true}], "energy_above_that_mixture_meV_per_atom": 11}, "structure": {"cell": {"a": 4.408, "c": 14.783}, "sites": [["La", "3a", 0, 0, 0], ["Pd", "6c", 0, 0, 0.2083], ["Ga", "3b", 0, 0, 0.5]], "relaxed_in": "r²SCAN", "before_relaxation": {"source": "a calculated one from the Alexandria database", "space_group": "R-3m", "cell": {"a": 4.448, "c": 14.695}, "sites": [["La", "3a", 0, 0, 0], ["Pd", "6c", 0, 0, 0.2105], ["Ga", "3b", 0, 0, 0.5]]}}, "notes_on_the_results": {"notes": ["The crystal lies 34 meV per atom above another structure of this formula, one from the Materials Project in space group Pnma. That structure has a formation energy of −0.898 eV per atom and 19.9 Å³ per atom, and is listed with 16 atoms in its primitive cell. On its own mesh of k-points, that structure's gap is zero in r²SCAN. The Materials Project or the COD lists a sample in that space group.", "No lower state came from starting with parallel or opposed spins."]}, "run_times": {"relaxation_and_ground_state": ["The learned potential PET-MAD, first guess at the structure, which DFT may not use (4 atoms): 18 s on 4 vCPUs (Intel Xeon).", "r²SCAN single point, 7 runs: from 5 s (4 atoms, 448 k-points, light settings) to 12 s (8 atoms, 256 k-points, spin-polarised, light settings) on 4 vCPUs (Intel Xeon), summing to 51 s.", "r²SCAN single point, 2 runs (8 atoms, spin-polarised, light settings): 4 s (224 k-points) and 12 s (256 k-points) on 16 vCPUs.", "r²SCAN relaxation (4 atoms, 675 k-points, 6 steps): 16 s on 4 vCPUs (Intel Xeon).", "r²SCAN relaxation (4 atoms, 2,700 k-points, 5 steps): 6 s on 16 vCPUs (AMD EPYC).", "r²SCAN single point with band energies (4 atoms, 675 k-points, bands at 292 k-points): 15 s on 4 vCPUs (Intel Xeon).", "Together these used 13 vCPU-minutes."]}}